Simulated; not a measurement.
{"formula": "YFe4Al", "space_group": "F-43m", "property": "Bader charges", "method": {"name": "r²SCAN, with Bader's analysis of the density", "program": "our DFT code", "known_error": "In our tests on over 100 crystals, our DFT code's and VASP's mean charges of an element differed by 0.01 e in the median, and by about 0.3 e at most, in perchlorates, where our DFT code's match a calculation with all the electrons."}, "notes": ["A Bader charge is not an oxidation state: in a salt it's usually smaller, and in an alloy it also counts how the atoms share the space.", "Our own script averages the atoms' charges, and gives any maximum of the density on a bond between two like atoms of a non-metal or metalloid to those atoms.", "Electrons between the atoms, as in an electride, count as an atom's unless the density has a maximum there.", "The remaining notes are on the crystal's structure and ground state.", "r²SCAN puts the magnetic metals Cr, Fe and Co too low in energy beside many of their compounds, so one that has been made can seem unstable, most of all where that element is among its competing phases.", "r²SCAN can give a metal moments that are too large, or that the real one lacks, and can choose the wrong order."], "values": {"mean_charges_e": {"Y": 1.48, "Fe": -0.45, "Al": 0.33}, "mean_basin_volumes_Å3": {"Y": 14.1, "Fe": 15.1, "Al": 15.4}}, "structure": {"cell": {"a": 7.114}, "sites": [["Y", "4a", 0, 0, 0], ["Fe", "16e", 0.6248, 0.6248, 0.6248], ["Al", "4c", 0.25, 0.25, 0.25]], "relaxed_in": "r²SCAN", "starting_structure": "a calculated one from the Alexandria database"}, "ground_state": {"method": "r²SCAN", "program": "our DFT code", "energy_above_hull_meV_per_atom": 137, "magnetic_order": "ferromagnetic"}, "run_times": {"this_property": ["Our DFT code, r²SCAN single point with Bader charges (6 atoms, 1,024 k-points, spin-polarised): 35 s on 4 vCPUs (AMD EPYC)."]}}